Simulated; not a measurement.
{"formula": "RhIrB", "space_group": "P2_1/m", "property": "optical response and colour of a metal", "method": {"name": "r²SCAN", "program": "dft", "known_error": "In our tests on 21 metals, its reflectance near 633 nm missed the measured one by 4 percentage points in the median, but by 19 to 28 in copper, TiN and AuAl₂, and in an earlier test by 38 in VN."}, "notes": ["The spectrum is that of independent particles, without local fields or spin–orbit coupling. The free electrons' damping isn't calculated, but taken as 0.1 eV. The transitions between bands are smeared by 0.1 eV, and their lifetimes, which would smooth peaks and dips, are left out.", "A reflectance is a flat surface's at normal incidence, and the colour is that of its mirror reflection in daylight. They and ε are means over polarisations. The film is free-standing and has that mean ε, and the sunlight is AM1.5G. The sphere is far smaller than the wavelength, and a value for a range is a mean over photon energy.", "The lowest plasmon is taken as the first energy at which ε₁ rises through zero with an ε₂ under 2, or under 5 if that zero is sharp."], "values": {"unscreened_plasma_energy_of_free_electrons_eV": 6.12, "least_unscreened_plasma_energy_over_polarisations_eV": 4.78, "polarisation_of_plasmon_and_onset": "in the direction in which the crystal conducts best", "lowest_plasmon_eV": null, "interband_onset_eV": null, "reflectance_percent": {"450 nm": 52, "550 nm": 61, "633 nm": 63, "650 nm": 64}, "permittivity_at_633_nm": {"ε1": -7.4, "ε2": 22}, "interband_ε2": {"0.5 eV": 73, "0.75 eV": 46, "1 eV": 35, "1.25 eV": 32, "1.5 eV": 29, "2 eV": 22, "3 eV": 14, "5 eV": 8.8}, "plasmonic_quality_−ε1/ε2_at_633_nm": 0.33, "colour_CIELAB": {"L*": 82, "a*": -1, "b*": 8, "C*": 8}, "sunlight_absorbed_by_an_opaque_piece_percent": 34, "daylight_through_a_10_nm_film_percent": 22, "width_of_hyperbolic_range_eV": 0.0, "absorption_of_a_small_sphere_in_water_um2_per_um3": {"400 to 700 nm": 15, "700 to 1350 nm": 3.9}, "mean_interband_ε2_from_800_to_2500_nm": 41}, "structure": {"cell": {"a": 4.664, "b": 2.804, "c": 5.595, "beta": 104.64}, "sites": [["Rh", "2e", 0.2322, 0.25, 0.4469], ["Ir", "2e", 0.2322, 0.25, 0.9613], ["B", "2e", 0.6045, 0.25, 0.2717]], "relaxed_in": "r²SCAN", "starting_structure": "a calculated one from the Alexandria database"}, "ground_state": {"method": "r²SCAN", "program": "dft", "energy_above_hull_meV_per_atom": 17, "magnetic_order": "none"}, "notes_on_the_results": {"notes": ["The free electrons' plasma energy is 6.12 eV (7.5 along b, 5.8 at 4° from c and 4.8 nearly perpendicular to the bc plane). The plasmon is given for light polarised in the direction in which the crystal conducts best. That polarisation's ε₁ first rises through zero at 4.28 eV, but with an ε₂ of 7.3 that is too damped to count as a plasmon. That polarisation has no plasmon up to 24 eV.", "For light polarised in the direction in which the crystal conducts best, the ε₂ of the transitions between bands is already over 1 at 0.3 eV, the lowest energy that is looked at, so no onset is given.", "At 633 nm, depending on the polarisation, the reflectance runs from 60 to 66%, a contrast of 6 points.", "The absorption of a small sphere of it in water has no strong, clear peak between 0.5 and 5 eV, but rises to 49 μm² per μm³ by 5 eV. The sphere's plasmon needs ε₁ near −3.5 and a small ε₂.", "From 2.62 eV to 5.15 eV, ε₁ is negative for one polarisation and positive for another, and that is the widest of several such stretches. But to count as hyperbolic it has to be larger in size than ε₂ in both, and no such range is 0.05 eV wide. Within that stretch it comes nearest at 2.84 eV, where ε is −6.2 + 11i along b and 3.8 + 13i at 37° from a."]}, "run_times": {"this_property": ["r²SCAN single point with independent-particle optics (6 atoms, 800 k-points, 84 bands, k·p interpolation between the k-points): 91 s on 4 vCPUs (AMD EPYC)."]}}